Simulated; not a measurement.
{"formula": "C20H28CuN10O8", "space_group": "P-1", "property": "band gap", "method": {"name": "HSE06, without phonons or spin–orbit coupling", "program": "dft", "known_error": "In our tests on nine magnetic oxides of copper, HSE06's gap was always wider than the measured one, by 1.4 eV on average."}, "notes": ["Excitations within a partly filled d shell can absorb light far below this gap.", "Coordinates of k are in the reciprocal axes of the conventional cell.", "The remaining notes are on the crystal's structure and ground state.", "r²SCAN+rVV10 can choose the wrong magnetic order, or give one to a crystal that really has none."], "caution": "The crystal's structure or ground state is in some doubt; see the notes after the results.", "structure": {"cell": {"a": 8.407, "b": 8.717, "c": 10.203, "alpha": 83.81, "beta": 66.08, "gamma": 61.66}, "sites": [["Cu", "1a", 0, 0, 0], ["C", "2i", 0.0623, 0.0424, 0.691], ["C", "2i", 0.1083, 0.1399, 0.5823], ["C", "2i", 0.1087, 0.2286, 0.7766], ["C", "2i", 0.2062, 0.3762, 0.5539], ["C", "2i", 0.2809, 0.6192, 0.9046], ["C", "2i", 0.4182, 0.3163, 0.5287], ["C", "2i", 0.4011, 0.7353, 0.3276], ["C", "2i", 0.4385, 0.7706, 0.8524], ["C", "2i", 0.4225, 0.402, 0.1825], ["C", "2i", 0.4401, 0.6843, 0.1764], ["O", "2i", 0.1109, 0.3713, 0.085], ["O", "2i", 0.1439, 0.2208, 0.265], ["O", "2i", 0.1985, 0.0936, 0.0678], ["O", "2i", 0.4136, 0.3488, 0.6633], ["N", "2i", 0.062, 0.0999, 0.8115], ["N", "2i", 0.1369, 0.2571, 0.638], ["N", "2i", 0.1511, 0.2289, 0.1389], ["N", "2i", 0.254, 0.7817, 0.9079], ["N", "2i", 0.4752, 0.5044, 0.8511], ["H", "2i", 0.0242, 0.9401, 0.6924], ["H", "2i", 0.1217, 0.1395, 0.4727], ["H", "2i", 0.1235, 0.301, 0.8463], ["H", "2i", 0.1109, 0.5078, 0.6118], ["H", "2i", 0.1675, 0.5801, 0.9378], ["H", "2i", 0.1941, 0.3764, 0.4516], ["H", "2i", 0.2639, 0.4648, 0.2203], ["H", "2i", 0.3046, 0.7493, 0.1587], ["H", "2i", 0.2975, 0.6951, 0.4091], ["H", "2i", 0.3354, 0.8783, 0.344], ["H", "2i", 0.4574, 0.8854, 0.8468], ["H", "2i", 0.4541, 0.2769, 0.9011], ["H", "2i", 0.4794, 0.3891, 0.447], ["H", "2i", 0.5106, 0.1763, 0.4892]], "relaxed_in": "r²SCAN+rVV10", "starting_structure": "a measured one from the Crystallography Open Database"}, "values": {"band_gap_eV": 4.25, "gap_type": "direct", "valence_top_at": "zone-boundary point k = (0, 0.5, 0)", "conduction_bottom_at": "zone-boundary point k = (0, 0.5, 0)", "least_direct_gap_eV": 4.25, "sizes_of_the_largest_moments_within_atomic_spheres_μB": {"Cu": 0.73}}, "ground_state": {"method": "r²SCAN+rVV10", "program": "dft", "energy_above_hull_meV_per_atom": 336, "band_gap_eV": 2.02, "magnetic_order": "ferromagnetic", "kind_of_order_is_decided_in_this_method": false}, "notes_on_the_results": {"notes": ["Both edges belong to the minority spin.", "The remaining notes are on the crystal's structure and ground state.", "Its volume ends 6% smaller than in the measured structure from which it began. The calculation leaves out thermal and zero-point expansion.", "The magnetic order is undecided, since the lowest states are too close to rank with confidence. The spins lie 8.4 Å or more apart and hardly couple, so they would be paramagnetic at all but the lowest temperatures."]}, "run_times": {"this_property": ["HSE06 single point with band energies (67 atoms, 12 k-points, bands at 8 k-points, spin-polarised): 72 s on 32 vCPUs (AMD EPYC)."]}}